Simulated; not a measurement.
{"formula": "Mo3Cr3Ge2", "space_group": "Pmm2", "property": "Bader charges", "method": {"name": "r²SCAN, with Bader's analysis of the density", "program": "our DFT code", "known_error": "In our tests on over 100 crystals, our DFT code's and VASP's mean charges of an element differed by 0.01 e in the median, and by about 0.3 e at most, in perchlorates, where our DFT code's match a calculation with all the electrons."}, "notes": ["Sites are numbered by element in the order of the structure's list, and are given only where an element's atoms differ by 0.05 e or more.", "A Bader charge is not an oxidation state: in a salt it's usually smaller, and in an alloy it also counts how the atoms share the space.", "Our own script averages the atoms' charges, and gives any maximum of the density on a bond between two like atoms of a non-metal or metalloid to those atoms.", "Electrons between the atoms, as in an electride, count as an atom's unless the density has a maximum there.", "The remaining notes are on the crystal's structure and ground state.", "r²SCAN puts the magnetic metals Cr, Fe and Co too low in energy beside many of their compounds, so one that has been made can seem unstable, most of all where that element is among its competing phases.", "r²SCAN can give a metal moments that are too large, or that the real one lacks, and can choose the wrong order."], "caution": "The crystal's structure or ground state is in some doubt; see the notes after the results.", "values": {"mean_charges_e": {"Mo": 0.07, "Cr": 0.45, "Ge": -0.78}, "charges_of_unlike_sites_e": {"Mo1": 0.02, "Mo2": 0.1}, "mean_basin_volumes_Å3": {"Mo": 15.3, "Cr": 11.5, "Ge": 16.0}}, "structure": {"cell": {"a": 4.759, "b": 4.916, "c": 4.811}, "sites": [["Mo", "1a", 0, 0, 0], ["Mo", "2h", 0.5, 0.2514, 0.2447], ["Cr", "1a", 0, 0, 0.5056], ["Cr", "2f", 0.248, 0.5, 0.7485], ["Ge", "1b", 0, 0.5, 0.2526], ["Ge", "1c", 0.5, 0, 0.7388]], "relaxed_in": "r²SCAN", "starting_structure": "a calculated one from the Open Quantum Materials Database"}, "ground_state": {"method": "r²SCAN", "program": "our DFT code", "energy_above_hull_meV_per_atom": 75, "magnetic_order": "ferrimagnetic", "kind_of_order_is_decided_in_this_method": false}, "notes_on_the_results": {"notes": ["The remaining notes are on the crystal's structure and ground state.", "The magnetic order is undecided, since most of the net moment is that of Cr spins, alone or in chains or layers, on which the other spins' couplings largely cancel, and no order was obtained that differs only in that these alternate.", "In its magnetic order, a distortion shifts atoms by up to 0.02 Å, which is averaged out in the structure that is given."]}, "run_times": {"this_property": ["Our DFT code, r²SCAN single point with Bader charges (8 atoms, 770 k-points, spin-polarised): 1.8 min on 16 vCPUs (AMD EPYC)."]}}